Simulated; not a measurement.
{"formula": "AgPtAsO6", "space_group": "P-31c", "property": "plasma frequency and Fermi velocity", "method": {"name": "r²SCAN", "program": "The DFT code and BoltzTraP2 26.3.1", "known_error": "In our tests on 28 metals, its plasma frequencies missed the measured ones by 13% in the median and were mostly too high, most of all in the magnets Fe and FeSn, at 1.7 and 2.6 times the measured."}, "notes": ["BoltzTraP2 interpolated the bands from 4295 irreducible k-points. The sums over the Fermi surface are at 300 K, without spin–orbit coupling. The plasma frequency is Drude's, unscreened. All electrons are taken to have one mean free path λ, which isn't calculated. Correlations that make electrons heavier are left out.", "These are the figures of the magnetic order that is given, and can change much with that order.", "The remaining notes are on the crystal's structure and ground state.", "Without a U, r²SCAN can turn an insulating oxide or halide with moments into a metal.", "r²SCAN can give a metal moments that are too large, or that the real one lacks, and can choose the wrong order."], "caution": "Some of these results are doubtful; see the notes after them.", "structure": {"cell": {"a": 5.041, "c": 9.232}, "sites": [["Ag", "2b", 0, 0, 0], ["Pt", "2c", "1/3", "2/3", 0.25], ["As", "2d", "2/3", "1/3", 0.25], ["O", "12i", 0.0185, 0.379, 0.6369]], "relaxed_in": "r²SCAN", "starting_structure": "a calculated one from the Alexandria database"}, "values": {"plasma_frequency_eV": 0.84, "rms_fermi_velocity_1e5_m_per_s": 1.26, "resistivity_times_mean_free_path_1e-16_ohm_m2": 95.0, "lowest_plasma_frequency_eV": 0.68, "highest_plasma_frequency_eV": 0.91, "resistivity_times_mean_free_path_along_best_axis_1e-16_ohm_m2": 82.8, "resistivity_times_mean_free_path_along_worst_axis_1e-16_ohm_m2": 135}, "ground_state": {"method": "r²SCAN", "program": "dft", "energy_above_hull_meV_per_atom": 60, "magnetic_order": "antiferromagnetic"}, "notes_on_the_results": {"notes": ["The plasma frequency is 0.91 eV in the ab plane and 0.68 along c, with a root mean square of 0.84. On their own k-mesh, these sums have 0.19 states per eV and atom at the Fermi level.", "The resistivity times λ is 82.8 × 10⁻¹⁶ Ω m² in the ab plane and 135 along c, with a harmonic mean of 95.0.", "In this method it has few carriers, whose number rests on a slight overlap of the bands, so these figures are only rough."]}, "run_times": {"this_property": ["r²SCAN single point with band energies, 19 runs (18 atoms, 600 k-points, spin-polarised): from 23 s (bands at 73 k-points) to 68 s (bands at 537 k-points) on 16 vCPUs (AMD EPYC), summing to 17 min.", "BoltzTraP2, band interpolation and Boltzmann transport, 4 runs (18 atoms, 14 bands): from 5 s (73 irreducible k-points) to 20 s (1,584 irreducible k-points) on 4 vCPUs (AMD EPYC), summing to 36 s.", "BoltzTraP2, band interpolation and Boltzmann transport (18 atoms, 14 bands, 4,295 irreducible k-points): 72 s on 32 vCPUs (AMD EPYC).", "Together these used 5.1 vCPU-hours."]}}